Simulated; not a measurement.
{"series": "SiH2N(C(CH3)(NCH(CH3)2))(CH(CH3)2)* → iPr-amd* + SiH2* (iPr-amd is N,N'-diisopropylacetamidinate, C8H17N2), on the clean faces of conductors", "what_changes": "the face", "about": "These values are gathered from the members' own records, and the series may have further members that aren't given here. A pair of members is compared in the methods that have both. The methods disagree on it if two put it in opposite orders, each by more than any stated margin, and it's otherwise too close to tell if one is within that margin. Signs are counted likewise. A percentage is null where the mean size is within the margin. Agreement between methods doesn't show that they're right.", "quantities": [{"quantity": "the reaction's energy, in eV"}, {"quantity": "the barrier, as the rise from the reactants to the highest of them, the top and the products, in eV", "methods_and_checks": ["Plane-wave PAW DFT. rev-vdW-DF2 made the structures and vibrations, from starts that learned potentials proposed, and r²SCAN+rVV10, optB88-vdW and RPBE are single points on those structures. optB88-vdW is close kin to rev-vdW-DF2, so their agreement shows little, and RPBE has no dispersion, so it binds large fragments too weakly. A star marks what is adsorbed. Each fragment is alone in its cell on a clean face, where a film that grows is crowded and rough. Energies are electronic, with no zero-point energy unless they say so. Against 15 barriers of small molecules on Ru, Rh, Ir and NiAl, derived from measurements (three are those of functionals that match molecular beams, one of them RPBE), the mean absolute error was 0.41 eV (46% of the mean size) in rev-vdW-DF2, 0.50 (55%) in r²SCAN+rVV10, 0.35 (39%) in optB88-vdW and 0.16 (18%) in RPBE. On average rev-vdW-DF2 put the 7 from the gas 0.56 eV (77%) too low, the 5 splittings on the surface 0.29 eV (31%) too low and the 3 recombinations 0.28 eV (22%) too high. In rev-vdW-DF2, 29 differences between them of over 0.2 eV (0.87 on average) were 58% off, and 86% had the right sign. So rev-vdW-DF2 missed our pass mark (0.2 eV and 25%, with differences under 50% off and 85% right in sign). RPBE met it. Trends between faces are barely tested. No measured case had a halogen, a precursor or a large ligand, or was on Mo or a silicide."], "members": [{"member": "Co(0001)", "note": "Further bonds part past its top. The top changes the cell's moment by -2.1 μB in rev-vdW-DF2, but by +0.3 in r²SCAN+rVV10, so their magnetic states may differ. ", "rev-vdW-DF2": 1.09, "r²SCAN+rVV10": 1.07, "optB88-vdW": 1.13}, {"member": "CoSi(100)", "rev-vdW-DF2": 0.19, "r²SCAN+rVV10": 0.06, "optB88-vdW": 0.36}, {"member": "CoSi₂(110)", "rev-vdW-DF2": 0.52, "r²SCAN+rVV10": 0.59, "optB88-vdW": 0.5}, {"member": "CoSi₂(111)", "rev-vdW-DF2": 0.75, "r²SCAN+rVV10": 0.66, "optB88-vdW": 0.83}, {"member": "Cu(111)", "rev-vdW-DF2": 0.77, "r²SCAN+rVV10": 0.64, "optB88-vdW": 0.84}, {"member": "NiSi(010)", "rev-vdW-DF2": 0.76, "r²SCAN+rVV10": 0.78, "optB88-vdW": 0.84}, {"member": "NiSi(111)", "rev-vdW-DF2": 0.7, "r²SCAN+rVV10": 0.72, "optB88-vdW": 0.77}, {"member": "NiSi₂(111)", "rev-vdW-DF2": 0.75, "r²SCAN+rVV10": 0.84, "optB88-vdW": 0.75}, {"member": "δ-Ni₂Si(100)", "rev-vdW-DF2": 0.53, "r²SCAN+rVV10": 0.66, "optB88-vdW": 0.5}]}]}